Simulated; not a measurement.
{"formula": "La3AgSnSe7", "space_group": "P6_3", "property": "relaxed structure and formation energy", "method": {"name": "r²SCAN+rVV10", "program": "dft", "known_error": "On compounds with a large volume per atom in our tests, it missed measured formation enthalpies by 0.06 eV per atom and volumes by 1.7% on average. Its competing phases and elements may have used any of our builds. Put on one zero, their energies agreed within 0.13 meV per atom in nine of ten, but about one magnetic run in fifty ended in another state."}, "notes": ["The values with spin–orbit coupling rest on a further run, with no atom moved. All the others leave it out.", "The hull is built from a list of measured and predicted phases of these elements, in the same method. Most of those were relaxed by a learned potential and then loosely by DFT, which in a few left the potential's cell as it was.", "In our tests the cohesive energies of 22 transition metals missed by 0.4 eV per atom on average, and a compound carries its elements' errors in proportion.", "A label such as Se1 counts that element's sites, in the structure's order.", "Our list of phases has no other structure of this formula, so none was compared.", "r²SCAN+rVV10 puts Cu's and Ag's filled d levels too high, so such a compound's gap is typically 0.6 to 1.1 eV too narrow, and can close."], "structure": {"cell": {"a": 10.839, "c": 6.26}, "sites": [["Ag", "2a", 0, 0, 0], ["La", "6c", 0.1347, 0.3576, 0.4409], ["Sn", "2b", "1/3", "2/3", 0.8586], ["Se", "2b", "1/3", "2/3", 0.2558], ["Se", "6c", 0.0886, 0.5734, 0.6914], ["Se", "6c", 0.1037, 0.2691, 0.9628]], "relaxed_in": "r²SCAN+rVV10", "before_relaxation": {"source": "a calculated one from the Materials Project", "space_group": "P6_3", "cell": {"a": 10.924, "c": 6.33}, "sites": [["Ag", "2a", 0, 0, 0], ["La", "6c", 0.1334, 0.3569, 0.4365], ["Sn", "2b", "1/3", "2/3", 0.8546], ["Se", "2b", "1/3", "2/3", 0.2534], ["Se", "6c", 0.0888, 0.575, 0.683], ["Se", "6c", 0.1034, 0.2696, 0.9611]]}}, "values": {"formation_energy_eV_per_atom": -1.641, "energy_above_hull_meV_per_atom": 0, "cohesive_energy_eV_per_atom": 4.83, "band_gap_eV": 1.71, "gap_is_direct": false, "least_direct_gap_eV": 1.8, "density_g_per_cm3": 6.24, "volume_Å3_per_atom": 26.54, "magnetic_order": "none", "formation_energy_with_spin_orbit_eV_per_atom": -1.64, "band_gap_with_spin_orbit_eV": 1.62, "least_direct_gap_with_spin_orbit_eV": 1.71, "dimensions_of_bonding": 3, "is_polar": true, "nearest_neighbours_Å": {"Sn–Se": 2.49, "Ag–Se": 2.56, "La–Se": 3.04}, "neighbours": {"Ag": "3 Se at 2.56 Å, 2 Ag at 3.13 Å and 3 La at 3.41 Å [AgSe₃ trigonal plane]", "La": "8 Se at 3.04 to 3.37 Å and 1 Ag at 3.41 Å", "Sn": "4 Se (1 at 2.49 and 3 at 2.54 Å) [SnSe₄ tetrahedron, angles 104 to 114°]", "Se1": "1 Sn at 2.49 Å and 3 La at 3.16 Å", "Se2": "1 Sn at 2.54 Å and 3 La (1 at 3.06, 1 at 3.16 and 1 at 3.27 Å)", "Se3": "1 Ag at 2.56 Å and 4 La at 3.04 to 3.37 Å"}, "shortest_distances_of_other_pairs_Å": {"La–Sn": 3.93}, "lowest_mixture_of_other_formulas": [{"formula": "La2SnSe5", "space_group": "Pbam", "share_of_atoms": 0.667, "formation_energy_eV_per_atom": -1.667, "structure_is_by_analogy": true}, {"formula": "La10Se19", "space_group": "P4_2/n", "share_of_atoms": 0.242, "formation_energy_eV_per_atom": -2.102, "structure_is_from": "the Materials Project"}, {"formula": "Ag", "share_of_atoms": 0.067}, {"formula": "Ag2Se", "space_group": "P2_12_12_1", "share_of_atoms": 0.025, "formation_energy_eV_per_atom": -0.125, "structure_is_from": "the Materials Project"}], "energy_above_that_mixture_meV_per_atom": -18}, "measured": ["Measured: density 6.29 g/cm³ (hexagonal, single crystal, X-ray density)."], "notes_on_the_results": {"notes": ["DFT reaches this structure both by itself and after a learned potential has taken the relaxation's first steps. No distortion of lower symmetry was looked for, except any that an order of spins or orbitals brings, so the crystal may be unstable against one.", "Through its 3 Se, Ag shares edges with 3 La, and corners with 6 La. Through its 8 Se, La shares faces with 2 La, edges with 1 Ag, 4 La and 1 Sn, and corners with 2 Ag, 6 La and 2 Sn. Through its 4 Se, Sn shares edges with 3 La, and corners with 6 La.", "The formation energy is relative to fcc Ag, double hcp La, grey Sn and trigonal Se.", "No moments survive from a start with parallel spins.", "The band gap is indirect, from Γ to a point near k = (0, 0, 0.33). The least direct gap lies at a point near k = (0, 0, 0.29). Here k is in the reciprocal axes of the conventional cell."]}, "run_times": {"relaxation_and_ground_state": ["r²SCAN+rVV10 single point, 3 runs (24 atoms): from 22 s (96 k-points) to 29 s (36 k-points, spin-polarised) on 16 vCPUs (AMD EPYC), summing to 77 s.", "r²SCAN+rVV10 single point (24 atoms, 16 k-points): 19 s on 4 vCPUs (AMD EPYC).", "r²SCAN+rVV10 relaxation, 2 runs (24 atoms): 22 s (16 k-points, 5 steps) and 43 s (36 k-points, 7 steps) on 16 vCPUs (AMD EPYC).", "r²SCAN+rVV10 single point with band energies, 2 runs (24 atoms, 36 k-points): 27 s (bands at 15 k-points) and 45 s (bands at 37 k-points) on 16 vCPUs (AMD EPYC).", "r²SCAN+rVV10+SOC single point with band energies (24 atoms, 16 k-points, bands at 11 k-points): 51 s on 16 vCPUs (AMD EPYC).", "Together these used 72 vCPU-minutes."]}}